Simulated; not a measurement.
{"formula": "K2Bi2SnSe6", "space_group": "P-31m", "property": "effective masses", "method": {"name": "r²SCAN+rVV10 without spin–orbit coupling or phonons, as the bare bands' conductivity masses, averaged over each edge's carriers at 300 K", "program": "The DFT code and BoltzTraP2 26.3.1", "known_error": "In our tests against HSE06 with spin–orbit coupling, r²SCAN's mean masses were 8% off for the electrons of 12 semiconductors and 13% off for the holes of nine, which were mostly too light."}, "notes": ["A carrier's mass is the harmonic mean over directions.", "The distance to the next band is the least at one k-point, among the states within 0.1 eV of the edge.", "Spin–orbit coupling on its heavy atoms can change the masses markedly.", "Coordinates of k are in the reciprocal axes of the conventional cell."], "caution": "The crystal's structure or ground state is in some doubt; see the notes after the results.", "values": {"electron_mass_mₑ": 0.71, "electron_masses_by_direction_mₑ": {"in the ab plane": 0.49, "along c": 8.0}, "electron_density_of_states_mass_mₑ": 1.7, "effective_density_of_conduction_states_at_300_K_per_cm3": 5.7e+19, "conduction_bottom_at": "near k = (0.33, 0.33, 0.46)", "distance_to_the_next_conduction_band_eV": 1.49, "hole_mass_mₑ": 0.7, "hole_masses_by_direction_mₑ": {"in the ab plane": 0.47, "along c": 14}, "hole_density_of_states_mass_mₑ": 4.7, "effective_density_of_valence_states_at_300_K_per_cm3": 2.5e+20, "valence_top_at": "L", "distance_to_the_next_valence_band_eV": 0.33}, "structure": {"cell": {"a": 7.084, "c": 7.784}, "sites": [["K", "2c", "1/3", "2/3", 0], ["Bi", "2d", "1/3", "2/3", 0.5], ["Sn", "1b", 0, 0, 0.5], ["Se", "6k", 0.3079, 0, 0.291]], "relaxed_in": "r²SCAN+rVV10", "starting_structure": "a calculated one, made by putting other elements into a structure from the Materials Project or the Crystallography Open Database and relaxing it with the learned potential PET-OMat"}, "ground_state": {"method": "r²SCAN+rVV10", "program": "dft", "energy_above_hull_meV_per_atom": 37, "magnetic_order": "none"}, "notes_on_the_results": {"notes": ["The remaining notes are on the crystal's structure and ground state.", "Spin–orbit coupling narrows the gap in r²SCAN+rVV10 little, if at all. In our tests on such compounds of Pb, Bi or Po, that gap was typically 20 to 30% narrower than HSE06's, which may itself be too wide."]}, "run_times": {"this_property": ["r²SCAN+rVV10 single point with band energies, 6 runs (11 atoms, 81 k-points): from 10 s (bands at 33 k-points) to 39 s (bands at 320 k-points) on 16 vCPUs (Intel Xeon), summing to 2.5 min.", "r²SCAN+rVV10 single point with band energies (11 atoms, 81 k-points, bands at 1 k-point): 19 s on 4 vCPUs (Intel Xeon).", "BoltzTraP2, band interpolation and Boltzmann transport (11 atoms, 3 bands, 695 irreducible k-points): 16 s on 4 vCPUs (AMD EPYC).", "Together these used 42 vCPU-minutes."]}}